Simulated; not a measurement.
{"what": "The passage of one Ca atom through monolayer 1H-MoSe₂ with O in place of one Se of the upper face.", "series": ["Metals through monolayer 1H-MoSe₂ with O in place of one Se of the upper face (the metal changes)", "Ca through openings in monolayer 1H-MoSe₂ (the opening changes)", "Ca through sheets with O in place of one chalcogen of the upper face (the sheet changes)"], "method": "Plane-wave PAW DFT in our DFT code, with a smooth cutoff about 540 eV, Gaussian smearing of 0.01 eV, a dipole correction and a search for lower electronic states at each minimum and top. Structures, and every value that names no other method, are from r²SCAN+rVV10 on Γ alone, at its own lattice constant. The values of HSE06+rVV10, rev-vdW-DF2, RPBE are single points at those structures, and not their own minima or saddles. HSE06's rVV10 has our DFT code's own fitted damping. RPBE has no dispersion. Each value under energies includes the change that r²SCAN+rVV10 gave on a Γ-centred 3×3 k-mesh. The periodic cell is neutral, with one guest, and the sheet free-standing, with no substrate, metal film or field. Energies are static, with no zero-point or thermal terms, and with collinear spin and no spin–orbit coupling.", "search": "The learned potential PET-MAD-S 1.6 proposed the structures: it dropped the atom on up to ten spots of each face (or of one, where they're alike) and put it at 16 random places in the sheet, all within 2.5 Å of the defect's middle, and relaxed 14 ways through, of which 2 had their minima relaxed in DFT. The minima and tops given here were then relaxed in r²SCAN+rVV10, with every atom free and the cell fixed, the tops by a climbing elastic band. The atom was also dropped into the widest channel in r²SCAN+rVV10 itself. The path is the lowest over all those hops, which may be joined through copies by symmetry. Hops that looked far lower than the highest weren't climbed. No path was tried on which the atom stays behind in place of one of the sheet's, so a lower route may exist. The landings and the path were chosen on the coarser k-mesh. In choosing the deepest minimum, one more within 0.15 eV of the lowest was also compared on the finer one.", "lab_check": "The barriers are unchecked, as we found no measured one for a metal's passage through a known opening. Against related measurements, mostly on supported sheets or bulk crystals, r²SCAN+rVV10 missed two of our marks. Taking a top under the free atom's energy plus 0.3 eV as passable, it gave 4 of 5 reported outcomes (3 of them inferred with DFT's help), but not the only one that was blocked, Au at bilayer silica. For K on graphene it gave a binding 46% (0.46 eV) stronger, and a height just over 7% lower, than those on graphite, against marks of 25% and 7%. It met our marks on 6 bond lengths in graphene's holes (1.2% off on average; 4 are EXAFS fits of N-doped carbon powders) and on adatoms' sites and magnetism (5 of 6 right, but not Co's site).", "known_errors": "The search can miss a lower path or minimum. A second one, with other random starts and twice the effort, moved 5 of 58 random cases' barriers by over 0.1 eV: one down by 0.4 eV (53%), and four up by 8 to 14%. Another learned potential led DFT to a barrier over 0.1 eV lower in 2 of 27 (by 4 to 5%), and to such a deeper minimum in 1 of 28 (by 7% of its binding). Cells about twice as large moved 10 barriers by 0.05 eV on average (1.5% of their mean, but 45% of the smallest), and their binding energies by up to 7%, though the cases that depend most on the k-mesh weren't among them. In 4 cases VASP, on the same structures, differed by up to 0.02 eV in the barrier (at most 8%) and up to 0.13 eV in the binding energy (29% of that one).", "definitions": "A minimum counts if the guest has pulled none of the sheet's atoms from its place and lies within 3.3 Å of the defect's axis, or else only where no other was found. A landing is the lowest such one that an atom dropped from that side relaxed into, which can lie within the sheet, or at which the proposed paths stopped at over 2.2 Å from the middle on that side, if the way from there has the same top. A barrier is the path's top over that landing, so it leaves out the energy to get away again afterwards. The binding energy is the free atom's and the empty sheet's, less that of the deepest minimum that counts, which needn't lie on the path. A height is over the sheet's middle plane, as that lies about the atom. The solid metal is fcc Ca.", "empty_sheet": {"cell": "Mo27Se53O1", "unstrained_lattice_constant_A": 3.304, "faces_are_alike": false, "widest_straight_channel_radius_to_the_nuclei_A": 1.83, "cell_moment_muB": {"r²SCAN+rVV10": 0.0, "HSE06+rVV10": 0.0, "rev-vdW-DF2": 0.0, "RPBE": 0.0}, "highest_filled_and_lowest_empty_level_from_the_upper_vacuum_eV": {"r²SCAN+rVV10": [-5.63, -4.09], "HSE06+rVV10": [-5.86, -3.95]}, "about": "This is the lowest form that was found from starts near the plain cut. One whose atoms have hopped to other sites could be lower.", "largest_move_as_the_opening_relaxed_A": 0.25}, "free_atom_moment_muB": {"r²SCAN+rVV10": 0.0, "HSE06+rVV10": 0.0, "rev-vdW-DF2": 0.0, "RPBE": 0.0}, "outcome": "In r²SCAN+rVV10 the cell's moment is 2 μB at the upper landing and 0 at the top, so the barrier assumes that the spin changes freely on the way.", "energies": {"barrier_from_above_eV": {"r²SCAN+rVV10": 4.17, "HSE06+rVV10": 3.9, "rev-vdW-DF2": 4.11, "RPBE": 3.8}, "barrier_from_below_eV": {"r²SCAN+rVV10": 3.16, "HSE06+rVV10": 2.9, "rev-vdW-DF2": 3.24, "RPBE": 3.15}, "binding_energy_eV": {"r²SCAN+rVV10": 2.61, "HSE06+rVV10": 2.39, "rev-vdW-DF2": 2.15, "RPBE": 1.45}, "top_over_the_free_atom_eV": {"r²SCAN+rVV10": 1.64, "HSE06+rVV10": 1.54, "rev-vdW-DF2": 2.16, "RPBE": 2.61}, "top_over_the_deepest_minimum_eV": {"r²SCAN+rVV10": 4.25, "HSE06+rVV10": 3.93, "rev-vdW-DF2": 4.31, "RPBE": 4.06}, "deepest_minimum_over_the_solid_metal_eV": {"r²SCAN+rVV10": -0.37}, "top_over_the_solid_metal_eV": {"r²SCAN+rVV10": 3.87}, "deepest_minimum_over_an_adatom_on_the_perfect_sheet_eV": {"r²SCAN+rVV10": -1.18, "HSE06+rVV10": -1.17, "rev-vdW-DF2": -1.13, "RPBE": -1.01}, "top_over_an_adatom_on_the_perfect_sheet_eV": {"r²SCAN+rVV10": 3.06, "HSE06+rVV10": 2.76, "rev-vdW-DF2": 3.18, "RPBE": 3.05}}, "agreement": {"barrier_from_above": "The 4 functionals span 0.37 eV (9% of r²SCAN+rVV10's value), and agree on the sign.", "binding_energy": "The 4 functionals span 1.16 eV (44% of r²SCAN+rVV10's value), and agree on the sign.", "top_over_the_free_atom": "The 4 functionals span 1.07 eV (65% of r²SCAN+rVV10's value), and agree on the sign."}, "rates": {"about": "log₁₀ of the passages a second of an atom at the upper landing, by Arrhenius's law with an assumed, and not calculated, attempt frequency of 10¹³ per second. It leaves out getting away on the far side, and the atom's leaving by easier ways.", "at_100_C": {"r²SCAN+rVV10": -43.3, "HSE06+rVV10": -39.7, "rev-vdW-DF2": -42.5, "RPBE": -38.3, "spread_in_decades": 5.0}, "at_400_C": {"r²SCAN+rVV10": -18.2, "HSE06+rVV10": -16.2, "rev-vdW-DF2": -17.8, "RPBE": -15.5, "spread_in_decades": 2.8}}, "landing_from_above": {"height_A": 2.93, "nearest_neighbours_A": {"O": [2.07], "Se": [2.87, 2.88], "Mo": [3.32, 3.33]}, "guest_hirshfeld_moment_muB": 0.0, "guest_bader_charge_e": 1.55, "largest_move_of_a_sheet_atom_A": 0.1, "cell_moment_muB": {"r²SCAN+rVV10": 2.0, "HSE06+rVV10": 2.0, "rev-vdW-DF2": 2.0, "RPBE": 2.0}, "highest_filled_and_lowest_empty_level_from_the_upper_vacuum_eV": {"r²SCAN+rVV10": [-3.55, -3.37], "HSE06+rVV10": [-3.74, -3.33]}}, "landing_from_below": {"height_A": -3.69, "nearest_neighbours_A": {"Se": [2.83, 2.83, 2.88]}, "guest_hirshfeld_moment_muB": 0.56, "guest_bader_charge_e": 1.11, "largest_move_of_a_sheet_atom_A": 0.15, "cell_moment_muB": {"r²SCAN+rVV10": 2.0, "HSE06+rVV10": 2.0, "rev-vdW-DF2": 2.0, "RPBE": 2.0}, "highest_filled_and_lowest_empty_level_from_the_upper_vacuum_eV": {"r²SCAN+rVV10": [-4.26, -4.12], "HSE06+rVV10": [-4.32, -3.98]}}, "deepest_minimum": {"height_A": 3.05, "nearest_neighbours_A": {"O": [2.11], "Se": [2.91, 3.1], "Mo": [3.33]}, "guest_hirshfeld_moment_muB": 0.3, "guest_bader_charge_e": 1.38, "largest_move_of_a_sheet_atom_A": 0.06, "cell_moment_muB": {"r²SCAN+rVV10": 2.0, "HSE06+rVV10": 2.0, "rev-vdW-DF2": 2.0, "RPBE": 2.0}, "highest_filled_and_lowest_empty_level_from_the_upper_vacuum_eV": {"r²SCAN+rVV10": [-3.74, -3.62], "HSE06+rVV10": [-3.84, -3.47]}}, "top_of_the_path": {"height_A": -1.94, "nearest_neighbours_A": {"Se": [2.55, 2.71, 2.71], "Mo": [2.94, 3.43, 3.43]}, "guest_hirshfeld_moment_muB": 0.09, "guest_bader_charge_e": 1.41, "sheet_bonds_opened": ["Mo–O from 2.06 to 3.37 Å", "Mo–Se from 2.54 to 5.19 Å"], "sheet_bonds_made": ["Mo–Se from 4.30 to 2.91 Å", "Mo–Se from 4.24 to 2.68 Å"], "largest_move_of_a_sheet_atom_A": 1.53, "cell_moment_muB": {"r²SCAN+rVV10": 0.0, "HSE06+rVV10": 0.0, "rev-vdW-DF2": 0.0, "RPBE": 0.0}, "highest_filled_and_lowest_empty_level_from_the_upper_vacuum_eV": {"r²SCAN+rVV10": [-5.2, -4.74], "HSE06+rVV10": [-5.51, -4.58]}, "energy_of_bending_the_sheet_alone_eV": 6.33}, "path": {"about": "From above to below, in r²SCAN+rVV10, without the finer mesh. Energies count from the landing from above, and the images' include the smearing's entropy.", "steps": [{"minimum_eV": 0.0, "height_A": 2.93, "nearest_neighbours_A": {"O": [2.07], "Se": [2.87, 2.88], "Mo": [3.32, 3.33]}}, {"hop": "climbed", "top_eV": 4.31, "images_height_A": [2.93, 2.74, 2.54, 1.69, 0.23, -0.86, -1.94, -3.18, -3.69], "images_eV": [0.0, 0.22, 2.22, 3.1, 4.12, 4.22, 4.31, 3.43, 1.15], "images_cell_moment_muB": [2.0, 0.0, 0.0, 0.0, 0.0, 0.0, 2.0, 0.0, 2.0]}, {"minimum_eV": 1.15, "height_A": -3.69, "nearest_neighbours_A": {"Se": [2.83, 2.83, 2.88]}}], "crosses_this_far_from_the_axis_A": 1.2, "higher_paths_tops_eV": [5.27]}, "structures": {"about": "Cartesian positions in Å, from r²SCAN+rVV10, of the guest and of 24 of the sheet's atoms about its way.", "cell": [[14.866, 8.583, 0.0], [-14.866, 8.583, 0.0], [0.0, 0.0, 17.0]], "empty": ["Mo 3.28 -1.89 -0.03", "Mo 1.55 0.89 -0.09", "Se 3.20 0.01 1.62", "Se 3.30 0.01 -1.68", "Se -4.94 2.85 1.67", "Se -4.96 2.86 -1.65", "Mo -1.55 0.89 -0.10", "O 0.00 0.00 0.93", "Se 0.00 0.00 -1.90", "Mo -3.29 3.79 0.00", "Se -1.61 2.77 1.62", "Se -1.66 2.85 -1.68", "Mo 0.00 3.79 -0.03", "Se 1.61 2.77 1.62", "Se 1.66 2.85 -1.68", "Mo -3.28 -1.90 -0.03", "Se -1.59 -2.78 1.62", "Se -1.64 -2.86 -1.68", "Mo 0.00 -1.78 -0.10", "Se 1.59 -2.78 1.62", "Se 1.64 -2.86 -1.68", "Mo -4.93 0.96 0.00", "Se -3.20 0.01 1.62", "Se -3.30 0.01 -1.68"], "landing_from_above": ["Ca -0.01 0.74 2.79", "Mo 3.28 -1.91 -0.03", "Mo 1.60 0.91 -0.12", "Se 3.20 -0.01 1.63", "Se 3.33 0.00 -1.69", "Se -4.95 2.86 1.68", "Se -4.97 2.86 -1.63", "Mo -1.60 0.91 -0.12", "O 0.00 -0.04 0.86", "Se 0.00 0.00 -1.91", "Mo -3.32 3.81 0.02", "Se -1.62 2.81 1.62", "Se -1.67 2.88 -1.68", "Mo 0.00 3.82 -0.03", "Se 1.62 2.81 1.63", "Se 1.67 2.88 -1.68", "Mo -3.28 -1.91 -0.03", "Se -1.60 -2.80 1.60", "Se -1.66 -2.89 -1.71", "Mo 0.00 -1.87 -0.14", "Se 1.60 -2.80 1.60", "Se 1.66 -2.89 -1.71", "Mo -4.94 0.96 0.02", "Se -3.20 -0.01 1.63", "Se -3.33 0.00 -1.69"], "landing_from_below": ["Ca -1.83 1.06 -3.82", "Mo 3.29 -1.90 -0.03", "Mo 1.59 0.88 -0.12", "Se 3.21 0.01 1.61", "Se 3.35 0.01 -1.70", "Se -4.96 2.87 1.67", "Se -5.01 2.89 -1.67", "Mo -1.47 0.85 -0.17", "O 0.05 -0.03 0.87", "Se 0.10 -0.06 -2.00", "Mo -3.37 3.84 -0.01", "Se -1.64 2.74 1.55", "Se -1.69 2.91 -1.68", "Mo 0.02 3.79 -0.04", "Se 1.61 2.75 1.60", "Se 1.69 2.86 -1.70", "Mo -3.27 -1.91 -0.04", "Se -1.58 -2.77 1.60", "Se -1.63 -2.89 -1.70", "Mo 0.03 -1.82 -0.12", "Se 1.60 -2.78 1.61", "Se 1.67 -2.90 -1.70", "Mo -5.01 1.00 -0.01", "Se -3.19 0.05 1.55", "Se -3.36 0.01 -1.68"], "deepest_minimum": ["Ca 0.23 0.60 2.92", "Mo 3.27 -1.90 -0.02", "Mo 1.55 0.90 -0.12", "Se 3.18 0.00 1.64", "Se 3.32 0.02 -1.67", "Se -4.95 2.85 1.68", "Se -4.97 2.87 -1.64", "Mo -1.58 0.90 -0.11", "O -0.02 -0.04 0.93", "Se -0.01 -0.01 -1.89", "Mo -3.31 3.79 0.01", "Se -1.59 2.76 1.66", "Se -1.67 2.86 -1.68", "Mo -0.01 3.79 -0.01", "Se 1.63 2.80 1.63", "Se 1.67 2.87 -1.67", "Mo -3.28 -1.90 -0.04", "Se -1.60 -2.79 1.61", "Se -1.65 -2.88 -1.71", "Mo -0.01 -1.84 -0.12", "Se 1.58 -2.78 1.63", "Se 1.65 -2.88 -1.70", "Mo -4.94 0.96 0.01", "Se -3.20 -0.01 1.62", "Se -3.32 0.01 -1.69"], "top_of_the_path": ["Ca -1.17 0.68 -2.27", "Mo 3.41 -1.97 -0.12", "Mo 1.73 0.77 -0.45", "Se 3.19 -0.02 1.46", "Se 3.65 -0.07 -1.80", "Se -4.87 2.81 1.70", "Se -4.85 2.80 -1.46", "Mo -2.87 1.66 -0.07", "O 0.04 -0.03 0.08", "Se 1.00 -0.58 -2.71", "Mo -3.26 4.18 0.10", "Se -1.60 2.95 1.63", "Se -1.74 3.28 -1.77", "Mo 0.03 3.92 -0.08", "Se 1.54 2.58 1.42", "Se 1.65 2.87 -1.83", "Mo -3.38 -1.99 -0.08", "Se -1.47 -2.63 1.42", "Se -1.66 -2.87 -1.82", "Mo 0.20 -1.89 -0.45", "Se 1.62 -2.75 1.46", "Se 1.88 -3.13 -1.80", "Mo -5.25 0.73 0.10", "Se -3.35 -0.09 1.63", "Se -3.71 -0.14 -1.77"]}, "run_times": ["relaxation with r²SCAN+rVV10 in our DFT code (3 atoms): 7 s on 8 vCPUs (AMD EPYC).", "starting structures, relaxed by the learned potential PET-MAD-S 1.6 (81 atoms): 52 s on 4 vCPUs (AMD EPYC).", "r²SCAN+rVV10 relaxations in our DFT code, with searches for lower electronic states, 11 runs (81 to 82 atoms): 172 to 3,445 s each on 16 vCPUs (AMD EPYC, AMD EPYC 9755, Intel Xeon).", "a search for resting places and paths, by the learned potential PET-MAD-S 1.6 (82 atoms): 832 s on 8 vCPUs (Intel Xeon).", "r²SCAN+rVV10 climbing elastic band in our DFT code, with a search for lower electronic states at its top, 2 runs (82 atoms): 7,201 to 7,258 s each on 16 vCPUs (AMD EPYC 9755, Intel Xeon).", "single points in our DFT code, with searches for lower electronic states, by r²SCAN+rVV10, rev-vdW-DF2, RPBE, 6 runs (1 to 82 atoms): 111 to 6,134 s each on 16 vCPUs (AMD EPYC, AMD EPYC 9755, Intel Xeon).", "HSE06+rVV10 single point in our DFT code, started from r²SCAN+rVV10's, with searches for lower electronic states, 5 runs (1 to 82 atoms): 17 to 97 s each on one H100.", "single points in our DFT code, with searches for lower electronic states, by r²SCAN+rVV10 (81 atoms): 684 s on 16 vCPUs (AMD EPYC 9755).", "HSE06+rVV10 single point in our DFT code, started from r²SCAN+rVV10's, with searches for lower electronic states (81 atoms): 54 s on one H200.", "r²SCAN+rVV10 relaxation of the solid metal in our DFT code (1 atoms): 45 s on 8 vCPUs (AMD EPYC 9755)."]}